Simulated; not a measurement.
{"series": "Permittivity and gap: rutile TiO₂ with 1 Ba for Ti in 16 formula units, made neutral, in the lowest arrangement found, stress-free", "what_changes": "what makes it neutral", "about": "These values are gathered from the members' own records, and the series may have further members that aren't given here. A pair of members is compared in the methods that have both. The methods disagree on it if two put it in opposite orders, each by more than any stated margin, and it's otherwise too close to tell if one is within that margin. Signs are counted likewise. A percentage is null where the mean size is within the margin. Agreement between methods doesn't show that they're right.", "quantities": [{"quantity": "1000 over the mean static permittivity", "methods_and_checks": ["DFT in VASP at 0 K, in small ordered cells, from structures that the learned potential PET-MAD proposed. Each functional has its own relaxations. A ferroelectric cell's permittivity is that of one frozen domain. So a dopant or strain that makes it more polar can lower it here, and yet raise it at room temperature, by bringing the Curie point nearer. No such permittivity has a check against measurements. Of the checks against measurements that bear on such cells, r²SCAN+rVV10 passed 1 and missed 3, as the members' records say. It missed the check of changes with doping and alloying. A doped cell is one arrangement in one shape of cell, either of which can decide the sign of a change. Undoped rutile TiO₂ is much too soft here. Its permittivity in r²SCAN+rVV10 is about 270 along a and 440 along c, against a measured 90 and 167 at room temperature, and 115 and 251 at 4 K (Samara and Peercy). So it probably turns polar too readily with strain or dopants. In PBEsol even the stress-free crystal distorts, by its vibration at (½, ½, ¼), which the real one doesn't."], "members": [{"member": "1 O vacancy", "note": "By formal charges, its ions' shifts give a polarisation in µC/cm² of 39.5 in r²SCAN+rVV10, 38.9 in PBEsol and 40 in the LDA. Its own record lists a doubt.", "r²SCAN+rVV10": 16.2, "PBEsol": 14.9, "LDA": 16.1}, {"member": "2 F for O", "note": "By formal charges, its ions' shifts give a polarisation in µC/cm² of 14.2 in r²SCAN+rVV10, 15.8 in PBEsol and 12.5 in the LDA. Its own record lists a doubt.", "r²SCAN+rVV10": 8.8, "PBEsol": 8.9, "LDA": 6.8}, {"member": "2 Ta for Ti", "note": "As the cell repeats, its added Ta and Ba atoms form endless rows of sites under 4.7 Å apart. By formal charges, its ions' shifts give a polarisation in µC/cm² of 23 in r²SCAN+rVV10, 28.5 in PBEsol and 18.5 in the LDA. Its own record lists a doubt.", "r²SCAN+rVV10": 7.7, "PBEsol": 7.4, "LDA": 7.0}, {"member": "2 interstitial H", "note": "By formal charges, its ions' shifts give a polarisation in µC/cm² of 11.4 in r²SCAN+rVV10, 20.7 in PBEsol and 9.1 in the LDA. The rutile cell ends in another form in PBEsol than in r²SCAN+rVV10 and the LDA, so their values are for different structures, in which some distances differ by about 1.3 Å or more, even at one volume. Its own record lists a doubt.", "r²SCAN+rVV10": 9.0, "PBEsol": 10.0, "LDA": 8.3}], "agreement": {"margin": 0.4, "all methods": {"on_each_member's_sign": {"agree": 4, "disagree": 0}, "on_each_pair's_order": {"agree": 4, "disagree": 0, "too_close_to_tell": 2}}, "PBEsol against r²SCAN+rVV10": {"on_each_member's_sign": {"agree": 4, "disagree": 0}, "on_each_pair's_order": {"agree": 5, "disagree": 0, "too_close_to_tell": 1}, "mean_difference": -0.125, "mean_absolute_difference_as_percent_of_the_mean_size": 6.5, "mean_absolute_difference_in_changes_between_members_as_percent_of_their_mean_size": 28.4}, "LDA against r²SCAN+rVV10": {"on_each_member's_sign": {"agree": 4, "disagree": 0}, "on_each_pair's_order": {"agree": 4, "disagree": 0, "too_close_to_tell": 2}, "mean_difference": -0.875, "mean_absolute_difference_as_percent_of_the_mean_size": 8.4, "mean_absolute_difference_in_changes_between_members_as_percent_of_their_mean_size": 22.2}}}, {"quantity": "the permittivity between fields of ±1 MV/cm along the most polarisable axis", "methods_and_checks": ["DFT in VASP at 0 K, in small ordered cells, from structures that the learned potential PET-MAD proposed. Each functional has its own relaxations. Of the checks against measurements that bear on such cells, r²SCAN+rVV10 passed none and missed 1, as the members' records say. A doped cell is one arrangement in one shape of cell, either of which can decide the sign of a change."], "members": [{"member": "1 O vacancy", "note": "Its own record lists a doubt.", "r²SCAN+rVV10": 75.4, "PBEsol": 82.8, "LDA": 79.1}, {"member": "2 F for O", "note": "Its own record lists a doubt.", "r²SCAN+rVV10": 179.0, "PBEsol": 181.0, "LDA": 288.0}, {"member": "2 Ta for Ti", "note": "As the cell repeats, its added Ta and Ba atoms form endless rows of sites under 4.7 Å apart. Its own record lists a doubt.", "r²SCAN+rVV10": 182.0, "PBEsol": 154.0, "LDA": 225.0}, {"member": "2 interstitial H", "note": "The rutile cell ends in another form in PBEsol than in r²SCAN+rVV10 and the LDA, so their values are for different structures, in which some distances differ by about 1.3 Å or more, even at one volume. Its own record lists a doubt.", "r²SCAN+rVV10": 139.0, "PBEsol": 110.0, "LDA": 143.0}], "agreement": {"margin": 5.4, "all methods": {"on_each_member's_sign": {"agree": 4, "disagree": 0}, "on_each_pair's_order": {"agree": 5, "disagree": 0, "too_close_to_tell": 1}}, "PBEsol against r²SCAN+rVV10": {"on_each_member's_sign": {"agree": 4, "disagree": 0}, "on_each_pair's_order": {"agree": 5, "disagree": 0, "too_close_to_tell": 1}, "mean_difference": -11.9, "mean_absolute_difference_as_percent_of_the_mean_size": 11.5, "mean_absolute_difference_in_changes_between_members_as_percent_of_their_mean_size": 38.7}, "LDA against r²SCAN+rVV10": {"on_each_member's_sign": {"agree": 4, "disagree": 0}, "on_each_pair's_order": {"agree": 5, "disagree": 0, "too_close_to_tell": 1}, "mean_difference": 39.9, "mean_absolute_difference_as_percent_of_the_mean_size": 27.8, "mean_absolute_difference_in_changes_between_members_as_percent_of_their_mean_size": 98.6}}}, {"quantity": "the gap, in eV", "methods_and_checks": ["DFT in VASP at 0 K, in small ordered cells, from structures that the learned potential PET-MAD proposed. Each functional has its own relaxations, but for the hybrids and any G₀W₀, which are on the r²SCAN+rVV10 structures. Of the checks against measurements that bear on such cells, HSE06 passed 1 and missed none, as the members' records say. A doped cell is one arrangement in one shape of cell, either of which can decide the sign of a change."], "members": [{"member": "1 O vacancy", "note": "Its own record lists a doubt.", "r²SCAN+rVV10": 2.55, "PBEsol": 2.19, "LDA": 2.15, "HSE06": 3.76, "dielectric-dependent hybrid": 3.57}, {"member": "2 F for O", "note": "Its own record lists a doubt.", "r²SCAN+rVV10": 2.4, "PBEsol": 2.11, "LDA": 1.95, "HSE06": 3.59, "dielectric-dependent hybrid": 3.39}, {"member": "2 Ta for Ti", "note": "As the cell repeats, its added Ta and Ba atoms form endless rows of sites under 4.7 Å apart. Its own record lists a doubt.", "r²SCAN+rVV10": 2.39, "PBEsol": 2.1, "LDA": 1.95, "HSE06": 3.58, "dielectric-dependent hybrid": 3.34}, {"member": "2 interstitial H", "note": "The rutile cell ends in another form in PBEsol than in r²SCAN+rVV10 and the LDA, so their values are for different structures, in which some distances differ by about 1.3 Å or more, even at one volume. Its own record lists a doubt.", "r²SCAN+rVV10": 2.45, "PBEsol": 2.2, "LDA": 2.02, "HSE06": 3.59, "dielectric-dependent hybrid": 3.35}], "agreement": {"margin": 0.02, "all methods": {"on_each_member's_sign": {"agree": 4, "disagree": 0}, "on_each_pair's_order": {"agree": 2, "disagree": 1, "too_close_to_tell": 3}}, "PBEsol against r²SCAN+rVV10": {"on_each_member's_sign": {"agree": 4, "disagree": 0}, "on_each_pair's_order": {"agree": 4, "disagree": 0, "too_close_to_tell": 2}, "mean_difference": -0.297, "mean_absolute_difference_as_percent_of_the_mean_size": 12.2, "mean_absolute_difference_in_changes_between_members_as_percent_of_their_mean_size": 62.3}, "LDA against r²SCAN+rVV10": {"on_each_member's_sign": {"agree": 4, "disagree": 0}, "on_each_pair's_order": {"agree": 5, "disagree": 0, "too_close_to_tell": 1}, "mean_difference": -0.43, "mean_absolute_difference_as_percent_of_the_mean_size": 17.6, "mean_absolute_difference_in_changes_between_members_as_percent_of_their_mean_size": 30.2}, "HSE06 against r²SCAN+rVV10": {"on_each_member's_sign": {"agree": 4, "disagree": 0}, "on_each_pair's_order": {"agree": 3, "disagree": 0, "too_close_to_tell": 3}, "mean_difference": 1.18, "mean_absolute_difference_as_percent_of_the_mean_size": 48.3, "mean_absolute_difference_in_changes_between_members_as_percent_of_their_mean_size": 39.6}, "dielectric-dependent hybrid against r²SCAN+rVV10": {"on_each_member's_sign": {"agree": 4, "disagree": 0}, "on_each_pair's_order": {"agree": 3, "disagree": 1, "too_close_to_tell": 2}, "mean_difference": 0.965, "mean_absolute_difference_as_percent_of_the_mean_size": 39.4, "mean_absolute_difference_in_changes_between_members_as_percent_of_their_mean_size": 75.5}}}]}